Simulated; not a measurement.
{"formula": "Li5Mn2CrO8", "space_group": "C2/m", "property": "effective masses", "method": {"name": "r²SCAN+U without spin–orbit coupling or phonons, as the bare bands' conductivity masses, averaged over each edge's carriers at 300 K", "program": "The DFT code and BoltzTraP2 26.3.1"}, "notes": ["A carrier's mass is the harmonic mean over directions.", "The distance to the next band is the least at one k-point, among the states within 0.1 eV of the edge.", "The moments are held in their order, which a real crystal may have lost at 300 K. Another order, even of nearly the same energy, can halve or double a heavy mass.", "Values are capped at 50 mₑ. A heavier mass is only rough, and the interpolation's noise can make it far too light.", "The calculated cell is nearly 4 copies of a smaller one. That folds the bands, so the next band can be the same one, brought from another wavevector.", "These masses can depend strongly on the U, and with the same U two codes differed by a quarter in one of our tests. Real carriers in such a crystal may hop as small polarons, which are left out.", "The remaining notes are on the crystal's structure and ground state.", "In our tests on oxides, the gap in r²SCAN with a U missed measured ones by 0.5 eV on average, and was about as often too wide as too narrow.", "r²SCAN+U can choose the wrong magnetic order, or give one to a crystal that really has none."], "caution": "Some of these results are doubtful; see the notes after them.", "structure": {"cell": {"a": 9.899, "b": 5.702, "c": 5.789, "beta": 125.3}, "sites": [["Li", "2a", 0, 0, 0], ["Li", "2b", 0, 0.5, 0], ["Li", "2c", 0, 0, 0.5], ["Li", "4e", 0.25, 0.25, 0], ["Mn", "4f", 0.25, 0.25, 0.5], ["Cr", "2d", 0, 0.5, 0.5], ["O", "4i", 0.2498, 0, 0.7217], ["O", "4i", 0.2532, 0, 0.2758], ["O", "8j", 0.0158, 0.2573, 0.2743]], "relaxed_in": "r²SCAN+U (U = 1.7 eV on Mn and 1 eV on Cr)", "starting_structure": "a calculated one from the Alexandria database"}, "values": {"electron_mass_mₑ": 3.9, "electron_masses_by_direction_mₑ": {"along b": 2.2, "at 2° from c": 3.8, "at 2° from the normal to the bc plane": 20}, "electron_density_of_states_mass_mₑ": 6.2, "effective_density_of_conduction_states_at_300_K_per_cm3": 3.9e+20, "distance_to_the_next_conduction_band_of_its_spin_eV": 0.01, "hole_mass_mₑ": 12, "hole_masses_by_direction_mₑ": {"along b": 7.0, "along c": 9.9, "normal to the bc plane": "over 50"}, "hole_density_of_states_mass_mₑ": 11, "effective_density_of_valence_states_at_300_K_per_cm3": 9.2e+20, "distance_to_the_next_valence_band_of_its_spin_eV": 0.63}, "ground_state": {"method": "r²SCAN+U", "program": "dft", "energy_above_hull_meV_per_atom": 49, "magnetic_order": "antiferromagnetic"}, "notes_on_the_results": {"notes": ["Holes: 7.00 mₑ along b, 9.93 along c and 310 normal to the bc plane, with a harmonic mean of 12.2. Their density-of-states mass, with all bands and valleys, is 11.0 mₑ. At the edge's own wavevector, the next band of its spin lies 0.72 eV lower. Among the states within 0.1 eV of the edge, that vertical distance falls to about 0.63 eV.", "The gap of these bands, 0.98 eV, is well under HSE06's, 2.40, but HSE06 can overstate the gaps of such compounds, so either may be the nearer.", "The remaining notes are on the crystal's structure and ground state.", "In its magnetic order, a distortion shifts atoms by up to 0.01 Å, which is averaged out in the structure that is given."], "on_the_method": {"known_error": "We have no test on magnets or on bands as narrow as its electrons' and holes', whose masses depend strongly on the functional and the U, and whose real carriers often hop as small polarons."}}, "run_times": {"this_property": ["r²SCAN+U single point with band energies, 7 runs (32 atoms, 150 k-points, spin-polarised): from 52 s (bands at 1 k-point) to 3.9 min (bands at 320 k-points) on 16 vCPUs (Intel Xeon), summing to 14 min.", "BoltzTraP2, band interpolation and Boltzmann transport (32 atoms, 6 bands, 734 irreducible k-points): 26 s on 4 vCPUs (AMD EPYC).", "Together these used 3.8 vCPU-hours."]}}